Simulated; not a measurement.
{"formula": "Ba3Al5", "space_group": "P6_3/mmc", "property": "plasma frequency and Fermi velocity", "method": {"name": "r²SCAN", "program": "The DFT code and BoltzTraP2 26.3.1", "known_error": "In our tests on 28 metals, its plasma frequencies missed the measured ones by 13% in the median and were mostly too high, most of all in the magnets Fe and FeSn, at 1.7 and 2.6 times the measured."}, "notes": ["BoltzTraP2 interpolated the bands from 108 irreducible k-points. The sums over the Fermi surface are at 300 K, without spin–orbit coupling. The plasma frequency is Drude's, unscreened. All electrons are taken to have one mean free path λ, which isn't calculated. Correlations that make electrons heavier are left out."], "structure": {"cell": {"a": 6.04, "c": 14.859}, "sites": [["Ba", "2a", 0, 0, 0], ["Ba", "4f", "1/3", "2/3", 0.126], ["Al", "4f", "1/3", "2/3", 0.6159], ["Al", "6h", 0.8438, 0.6876, 0.25]], "relaxed_in": "r²SCAN", "starting_structure": "a calculated one from the Materials Project"}, "values": {"plasma_frequency_eV": 2.38, "rms_fermi_velocity_1e5_m_per_s": 3.7, "resistivity_times_mean_free_path_1e-16_ohm_m2": 35.8, "lowest_plasma_frequency_eV": 2.18, "highest_plasma_frequency_eV": 2.74, "resistivity_times_mean_free_path_along_best_axis_1e-16_ohm_m2": 27.8, "resistivity_times_mean_free_path_along_worst_axis_1e-16_ohm_m2": 41.9}, "ground_state": {"method": "r²SCAN", "program": "dft", "energy_above_hull_meV_per_atom": 4, "magnetic_order": "none"}, "notes_on_the_results": {"notes": ["The plasma frequency is 2.18 eV in the ab plane and 2.74 along c, with a root mean square of 2.38.", "The resistivity times λ is 41.9 × 10⁻¹⁶ Ω m² in the ab plane and 27.8 along c, with a harmonic mean of 35.8."]}, "run_times": {"this_property": ["r²SCAN single point with band energies, 4 runs (16 atoms, 147 k-points): from 4 s (bands at 30 k-points) to 19 s (bands at 320 k-points) on 16 vCPUs (AMD EPYC), summing to 47 s.", "r²SCAN single point with band energies (16 atoms, 147 k-points, bands at 320 k-points): 5 s on one H100 GPU.", "BoltzTraP2, band interpolation and Boltzmann transport, 3 runs (16 atoms, 8 bands): from 4 s (30 irreducible k-points) to 5 s (108 irreducible k-points) on 4 vCPUs (Intel Xeon), summing to 14 s.", "Together these used 13 vCPU-minutes and 5 s of an H100."]}}